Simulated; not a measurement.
{"formula": "ScZrFeSi2", "space_group": "C2/m", "property": "altermagnetism and spin splitting", "method": {"name": "r²SCAN", "program": "dft", "known_error": "Its classing of a given order agreed with a second analysis for all 137 antiferromagnets in our tests, so it is as sure as the calculated order and structure."}, "notes": ["In the calculated order, spins are opposed in half of the Fe–Fe pairs at 3.01 Å and in all at 3.96 Å. The real crystal's pattern can be another.", "The remaining notes are on the crystal's structure and ground state.", "r²SCAN puts the magnetic metals Cr, Fe and Co too low in energy beside many of their compounds, so one that has been made can seem unstable, most of all where that element is among its competing phases.", "r²SCAN can give a metal moments that are too large, or that the real one lacks, and can choose the wrong order."], "caution": "The crystal's structure or ground state is in some doubt; see the notes after the results.", "structure": {"cell": {"a": 9.917, "b": 3.957, "c": 9.539, "beta": 118.49}, "sites": [["Sc", "4i", 0.1878, 0, 0.1021], ["Zr", "4i", -0.0028, 0, 0.675], ["Fe", "4i", 0.2775, 0, 0.6295], ["Si", "4i", 0.3551, 0, 0.4303], ["Si", "4i", 0.488, 0, 0.1213]], "relaxed_in": "r²SCAN", "starting_structure": "a calculated one from the Open Quantum Materials Database"}, "values": {"is_altermagnet": false, "largest_spin_moment_within_a_sphere_μB": 1.9}, "ground_state": {"method": "r²SCAN", "program": "dft", "energy_above_hull_meV_per_atom": 23, "magnetic_order": "antiferromagnetic"}, "notes_on_the_results": {"notes": ["It isn't an altermagnet, since a translation takes one spin's atoms to the other's, which makes the two spins' bands the same at every k-point. None of the orders that were searched is one.", "The remaining notes are on the crystal's structure and ground state.", "In its magnetic order, a distortion shifts atoms by up to 0.04 Å, which is averaged out in the structure that is given."]}}